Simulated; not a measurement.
{"formula": "KPbVO4", "space_group": "Pnma", "property": "spin–orbit splittings at the band edges", "method": {"name": "r²SCAN with spin–orbit coupling", "program": "dft", "known_error": "In our tests on 11 semiconductors with no atom heavier than tellurium, r²SCAN's split-off energies were typically 5% under the measured ones (in Carrier and Wei, arXiv:cond-mat/0403409), while its gaps are usually too narrow, and its spin splittings have had only one test against measurement (Sakano et al., arXiv:1205.3005)."}, "notes": ["The bands, and so the gap, were made self-consistent with spin–orbit coupling, with no atom moved.", "The crystal has an inversion, which with time reversal keeps every level twofold, so no band's spins are split.", "Coordinates of k are in the reciprocal axes of the conventional cell.", "The remaining notes are on the crystal's structure and ground state.", "In a chromate or an alkali metal's vanadate, the gap in r²SCAN can be too wide, as four were by 15 to 23% in our tests.", "With spin–orbit coupling a gap in r²SCAN is usually too narrow, so it needn't be nearer the real one than the gap without."], "values": {"r²SCAN_gap_without_the_coupling_eV": 3.6, "r²SCAN_gap_with_the_coupling_eV": 3.45, "valence_top_at": "near k = (0, 0.48, 0.31)", "conduction_bottom_at": "near k = (0, 0.42, 0.5)", "valence_spin_splitting_meV": 0, "valence_spin_splitting_coefficient_α_eV_Å": 0, "conduction_spin_splitting_meV": 0, "conduction_spin_splitting_coefficient_α_eV_Å": 0}, "structure": {"cell": {"a": 7.733, "b": 5.769, "c": 10.105}, "sites": [["K", "4c", 0.1839, 0.25, 0.0951], ["Pb", "4c", 0.0114, 0.25, 0.7178], ["V", "4c", 0.2502, 0.25, 0.4222], ["O", "4c", 0.0386, 0.25, 0.3859], ["O", "4c", 0.2764, 0.25, 0.5936], ["O", "8d", 0.1538, 0.5066, 0.8581]], "relaxed_in": "r²SCAN", "starting_structure": "a calculated one from the Materials Project"}, "ground_state": {"method": "r²SCAN", "program": "dft", "energy_above_hull_meV_per_atom": 0, "magnetic_order": "none"}, "notes_on_the_results": {"notes": ["Without the coupling, neither edge is a threefold level that lies clear of the other bands, so no split-off energy is given."]}, "run_times": {"this_property": ["r²SCAN+SOC single point with band energies (28 atoms, 24 k-points, with a search for the band edges over many further k-points): 28 s on 16 vCPUs (AMD EPYC)."]}}